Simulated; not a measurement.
{"formula": "Cr4Rh4Ir5", "space_group": "I4/m", "property": "orbital make-up of the electronic states", "method": {"name": "r²SCAN, with Löwdin's projections of the states", "program": "our DFT code", "known_error": "In our tests on 61 crystals, our DFT code and VASP agreed within 0.05 eV on a centre and 1 point on a share nine times in ten, but another choice of orbitals often changes a share by 10 to 60% of itself, and typically moves a centre by 0.1 eV, or by 0.3 for an early metal's d and 0.7 for a metal's p."}, "notes": ["Our DFT code projects the states on free atoms' orbitals, made orthogonal by Löwdin's method, and our own script averages over energy, so counts and shares are approximate.", "A shell's centre is the mean energy of the middle 80% of its filled states, over all its element's atoms, and its marks are the means around their 10% and 90% points. Its count includes its share of the bonds, so a formally empty shell has one too.", "Energies are from the Fermi level, and states are counted down to −12 eV, or −17 for Cr 3d. A shell may have gaps between its marks, so its centre is a mean and needn't be a level. Weight in a distant band can pull a mark far out, and the centre too.", "Densities of states are of both spins, and are converged to about 5%, except beside narrow peaks and in dips. Those at the Fermi level are averaged over about 0.1 eV, so beside a steep edge they take in its tail.", "The rest of the states lies in shells that aren't named, such as most elements' outer s, or in no orbital, as between the atoms. Most metals' empty p shells aren't projected on, so their neighbours' counts and shares take in part of that weight.", "These states are calculated without spin–orbit coupling, which would split Ir 5d.", "The remaining notes are on the crystal's structure and ground state.", "r²SCAN puts the magnetic metals Cr, Fe and Co too low in energy beside many of their compounds, so one that has been made can seem unstable, most of all where that element is among its competing phases.", "r²SCAN can give a metal moments that are too large, or that the real one lacks, and can choose the wrong order."], "values": {"filled_shells": {"Cr 3d": {"electrons_per_atom": 4.9, "centre_eV": -2.21, "lower_mark_eV": -5.1, "upper_mark_eV": -0.5}, "Rh 4d": {"electrons_per_atom": 8.2, "centre_eV": -2.98, "lower_mark_eV": -5.3, "upper_mark_eV": -0.7}, "Ir 5d": {"electrons_per_atom": 7.9, "centre_eV": -3.62, "lower_mark_eV": -6.0, "upper_mark_eV": -1.0}}, "states_at_the_fermi_level_per_eV_per_atom": 0.71, "mean_states_per_eV_per_atom_in_ranges_from_the_fermi_level": {"−1.5 to 0 eV": 1.2, "−0.3 to 0 eV": 0.9, "0 to 0.3 eV": 0.7, "0 to 1.5 eV": 0.8}, "shares_at_the_fermi_level_percent": {"Ir 5d": 31, "Rh 4d": 31, "Cr 3d": 28, "the rest": 10}, "states_at_the_fermi_level_per_eV_per_atom_of_its_element": {"Cr 3d": 0.65, "Rh 4d": 0.71, "Ir 5d": 0.58}}, "structure": {"cell": {"a": 9.681, "c": 3.8}, "sites": [["Cr", "8h", 0.1501, 0.2274, 0], ["Rh", "8h", 0.0809, 0.6158, 0], ["Ir", "2a", 0, 0, 0], ["Ir", "8h", 0.3068, 0.4583, 0]], "relaxed_in": "r²SCAN", "starting_structure": "a calculated one from the Alexandria database"}, "ground_state": {"method": "r²SCAN", "program": "our DFT code", "energy_above_hull_meV_per_atom": 20, "magnetic_order": "antiferromagnetic"}, "notes_on_the_results": {"notes": ["Within 1.5 eV of the Fermi level the density of states, per eV and atom and averaged over about 0.1 eV, is highest (1.51) at −1.00 eV. Within 1.5 eV of the Fermi level it is lowest (0.59) at +1.45 eV."]}, "run_times": {"this_property": ["Our DFT code, r²SCAN single point with density of states (26 atoms, 144 k-points, 833-point k-mesh for the density of states, spin-polarised): 3.1 min on 16 vCPUs (Intel Xeon)."]}}